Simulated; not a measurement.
{"series": "surface segregation, as the cover changes (dopant: Pb; crystal: Si; face: (001)-2×1)", "what_changes": "the cover", "about": "These values are gathered from the members' own records, and the series may have further members that aren't given here. A pair of members is compared in the methods that have both. The methods disagree on it if two put it in opposite orders, each by more than any stated margin, and it's otherwise too close to tell if one is within that margin. Signs are counted likewise. A percentage is null where the mean size is within the margin. Agreement between methods doesn't show that they're right.", "quantities": [{"quantity": "the segregation energy from a deep layer to the lowest site in the outermost layer of the atoms that it replaces, with any cover left in place, in eV", "methods_and_checks": ["Plane-wave PAW DFT on slabs in the DFT code, with no zero-point terms. The structures were relaxed with r²SCAN+rVV10, and any other method is a single point on those. This sort of step missed our check against measurements. Against 6 measured segregation enthalpies on Si(001) and Ge(001), r²SCAN+rVV10 was off by 0.29 eV on average (53% of their mean size), and too low in 4. On the same structures the error was 0.30 eV (53%) in HSE06-D3(BJ), 0.26 eV (47%) in rev-vdW-DF2, 0.28 eV (51%) in RPBE. Of 9 differences over 0.3 eV between those cases, r²SCAN+rVV10 had the right sign in 8, and was off by 0.39 eV (72%) on average. The references are all one laboratory's, from growth that may not have reached equilibrium, and no compound was checked. RPBE has no dispersion term, so can put a state that dispersion binds, as it does a large adsorbed molecule, far too high. The methods' agreement is therefore also counted without it. "], "members": [{"member": "Br", "r²SCAN+rVV10": -0.29, "HSE06-D3(BJ)": -0.18, "rev-vdW-DF2": -0.35, "RPBE": -0.38, "ωB97M-V": -0.11}, {"member": "Cl", "r²SCAN+rVV10": -0.06, "HSE06-D3(BJ)": 0.05, "rev-vdW-DF2": -0.12, "RPBE": -0.16, "ωB97M-V": 0.12}, {"member": "none", "r²SCAN+rVV10": -1.75, "HSE06-D3(BJ)": -1.64, "rev-vdW-DF2": -1.83, "RPBE": -1.92}], "agreement": {"margin": 0.03, "all methods but RPBE": {"on_each_member's_sign": {"agree": 2, "disagree": 1}, "on_each_pair's_order": {"agree": 3, "disagree": 0}}, "all methods": {"on_each_member's_sign": {"agree": 2, "disagree": 1}, "on_each_pair's_order": {"agree": 3, "disagree": 0}}, "HSE06-D3(BJ) against r²SCAN+rVV10": {"on_each_member's_sign": {"agree": 2, "disagree": 1}, "on_each_pair's_order": {"agree": 3, "disagree": 0}, "mean_difference": 0.11, "mean_absolute_difference_as_percent_of_the_mean_size": 15.7, "mean_absolute_difference_in_changes_between_members_as_percent_of_their_mean_size": 0.0}, "rev-vdW-DF2 against r²SCAN+rVV10": {"on_each_member's_sign": {"agree": 3, "disagree": 0}, "on_each_pair's_order": {"agree": 3, "disagree": 0}, "mean_difference": -0.0667, "mean_absolute_difference_as_percent_of_the_mean_size": 9.5, "mean_absolute_difference_in_changes_between_members_as_percent_of_their_mean_size": 1.2}, "ωB97M-V against r²SCAN+rVV10": {"on_each_member's_sign": {"agree": 1, "disagree": 1}, "on_each_pair's_order": {"agree": 1, "disagree": 0}, "mean_difference": 0.18, "mean_absolute_difference_as_percent_of_the_mean_size": 102.9, "mean_absolute_difference_in_changes_between_members_as_percent_of_their_mean_size": 0.0}, "RPBE against r²SCAN+rVV10": {"on_each_member's_sign": {"agree": 3, "disagree": 0}, "on_each_pair's_order": {"agree": 3, "disagree": 0}, "mean_difference": -0.12, "mean_absolute_difference_as_percent_of_the_mean_size": 17.1, "mean_absolute_difference_in_changes_between_members_as_percent_of_their_mean_size": 4.7}}}, {"quantity": "the segregation energy from a deep layer to the lowest site in the second outermost layer of the atoms that it replaces, with any cover left in place, in eV", "methods_and_checks": ["Plane-wave PAW DFT on slabs in the DFT code, with no zero-point terms. The structures were relaxed with r²SCAN+rVV10, and any other method is a single point on those. This sort of step missed our check against measurements. Against 6 measured segregation enthalpies on Si(001) and Ge(001), r²SCAN+rVV10 was off by 0.29 eV on average (53% of their mean size), and too low in 4. On the same structures the error was 0.30 eV (53%) in HSE06-D3(BJ), 0.26 eV (47%) in rev-vdW-DF2, 0.28 eV (51%) in RPBE. Of 9 differences over 0.3 eV between those cases, r²SCAN+rVV10 had the right sign in 8, and was off by 0.39 eV (72%) on average. The references are all one laboratory's, from growth that may not have reached equilibrium, and no compound was checked. RPBE has no dispersion term, so can put a state that dispersion binds, as it does a large adsorbed molecule, far too high. The methods' agreement is therefore also counted without it. "], "members": [{"member": "Br", "r²SCAN+rVV10": -0.2, "HSE06-D3(BJ)": -0.16, "rev-vdW-DF2": -0.22, "RPBE": -0.18, "ωB97M-V": -0.16}, {"member": "Cl", "r²SCAN+rVV10": -0.22, "HSE06-D3(BJ)": -0.16, "rev-vdW-DF2": -0.23, "RPBE": -0.19, "ωB97M-V": -0.18}, {"member": "none", "r²SCAN+rVV10": -0.49, "HSE06-D3(BJ)": -0.36, "rev-vdW-DF2": -0.59, "RPBE": -0.61}], "agreement": {"margin": 0.03, "all methods but RPBE": {"on_each_member's_sign": {"agree": 3, "disagree": 0}, "on_each_pair's_order": {"agree": 2, "disagree": 0, "too_close_to_tell": 1}}, "all methods": {"on_each_member's_sign": {"agree": 3, "disagree": 0}, "on_each_pair's_order": {"agree": 2, "disagree": 0, "too_close_to_tell": 1}}, "HSE06-D3(BJ) against r²SCAN+rVV10": {"on_each_member's_sign": {"agree": 3, "disagree": 0}, "on_each_pair's_order": {"agree": 2, "disagree": 0, "too_close_to_tell": 1}, "mean_difference": 0.0767, "mean_absolute_difference_as_percent_of_the_mean_size": 25.3, "mean_absolute_difference_in_changes_between_members_as_percent_of_their_mean_size": 31.0}, "rev-vdW-DF2 against r²SCAN+rVV10": {"on_each_member's_sign": {"agree": 3, "disagree": 0}, "on_each_pair's_order": {"agree": 2, "disagree": 0, "too_close_to_tell": 1}, "mean_difference": -0.0433, "mean_absolute_difference_as_percent_of_the_mean_size": 14.3, "mean_absolute_difference_in_changes_between_members_as_percent_of_their_mean_size": 31.0}, "ωB97M-V against r²SCAN+rVV10": {"on_each_member's_sign": {"agree": 2, "disagree": 0}, "on_each_pair's_order": {"agree": 0, "disagree": 0, "too_close_to_tell": 1}, "mean_difference": 0.04, "mean_absolute_difference_as_percent_of_the_mean_size": 19.0, "mean_absolute_difference_in_changes_between_members_as_percent_of_their_mean_size": null}, "RPBE against r²SCAN+rVV10": {"on_each_member's_sign": {"agree": 3, "disagree": 0}, "on_each_pair's_order": {"agree": 2, "disagree": 0, "too_close_to_tell": 1}, "mean_difference": -0.0233, "mean_absolute_difference_as_percent_of_the_mean_size": 18.7, "mean_absolute_difference_in_changes_between_members_as_percent_of_their_mean_size": 51.7}}}]}